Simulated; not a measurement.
{"formula": "InIBr2", "space_group": "P-1", "property": "effective masses", "method": {"name": "r²SCAN+rVV10 without spin–orbit coupling or phonons, as the bare bands' conductivity masses, averaged over each edge's carriers at 300 K", "program": "The DFT code and BoltzTraP2 26.3.1", "known_error": "In our tests against HSE06 with spin–orbit coupling, r²SCAN's mean masses were 8% off for the electrons of 12 semiconductors and 13% off for the holes of nine, which were mostly too light."}, "notes": ["A carrier's mass is the harmonic mean over directions.", "The distance to the next band is the least at one k-point, among the states within 0.1 eV of the edge.", "Spin–orbit coupling on its heavy atoms can change the masses markedly.", "Coordinates of k are in the reciprocal axes of the conventional cell.", "The remaining notes are on the crystal's structure and ground state.", "The gap of a halide in r²SCAN+rVV10 is typically 25 to 35% too narrow, by our tests."], "values": {"electron_mass_mₑ": 0.94, "electron_masses_by_direction_mₑ": {"at 7° from [11−1]": 0.67, "at 18° from [011]": 0.91, "at 12° from [1−10]": 1.6}, "electron_mass_within_layers_mₑ": 1.0, "electron_density_of_states_mass_mₑ": 0.94, "effective_density_of_conduction_states_at_300_K_per_cm3": 2.3e+19, "conduction_bottom_at": "zone-boundary point k = (0.5, 0.5, 0.5)", "distance_to_the_next_conduction_band_eV": 0.57, "hole_mass_mₑ": 1.6, "hole_masses_by_direction_mₑ": {"at 5° from [01−1]": 0.86, "at 15° from [1−1−1]": 2.0, "at 17° from a": 5.8}, "hole_mass_within_layers_mₑ": 2.3, "hole_density_of_states_mass_mₑ": 1.9, "effective_density_of_valence_states_at_300_K_per_cm3": 6.7e+19, "valence_top_at": "zone-boundary point k = (0.5, 0, 0)", "distance_to_the_next_valence_band_eV": 0.3}, "structure": {"cell": {"a": 6.757, "b": 6.998, "c": 7.004, "alpha": 70.41, "beta": 80.72, "gamma": 61.14}, "sites": [["In", "2i", 0.1677, 0.1655, -0.0024], ["I", "2i", 0.169, 0.4121, 0.255], ["Br", "2i", 0.1486, 0.9341, 0.7651], ["Br", "2i", 0.493, 0.7785, 0.2369]], "relaxed_in": "r²SCAN+rVV10", "starting_structure": "a calculated one from the Alexandria database"}, "ground_state": {"method": "r²SCAN+rVV10", "program": "dft", "energy_above_hull_meV_per_atom": 5, "magnetic_order": "none"}, "run_times": {"this_property": ["r²SCAN+rVV10 single point with band energies, 5 runs (8 atoms, 48 k-points): from 6 s (bands at 106 k-points) to 14 s (bands at 296 k-points) on 16 vCPUs, summing to 42 s.", "BoltzTraP2, band interpolation and Boltzmann transport (8 atoms, 5 bands, 630 irreducible k-points): 9 s on 4 vCPUs (AMD EPYC).", "Together these used 12 vCPU-minutes."]}}